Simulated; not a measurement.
{"conductor": "Ru (hcp)", "grain_boundary": "asymmetric 70° boundary (10 -6 -4 1)/(8 -6 -2 -9)", "guest": "S", "series": ["One S atom in each repeat of the asymmetric 70° boundary (10 -6 -4 1)/(8 -6 -2 -9) of Ru (hcp)"], "method_of_the_energies": "Plane-wave PAW DFT in our DFT code, at 0 K, without vibrations or spin–orbit coupling. The periodic cell has 238 atoms, and two boundaries about 16 Å apart, which an inversion makes alike. r²SCAN relaxed its atoms (to 0.015 eV/Å, on a coarser mesh, and without the program's test for saddles) and its third vector. The energies are single points on a mesh of 20 k-points in the whole zone, in a single layer along the normal, with a Gaussian smearing of 0.15 eV extrapolated to none, and with the search for lower electronic states on. Those in PBEsol and RPBE are on r²SCAN's structures, scaled evenly to each method's own bulk volume. The plane waves fade out smoothly around 540 eV in r²SCAN, 510 eV in PBEsol and 510 eV in RPBE. The segregation energy is the cost of moving the guest to the boundary from the perfect crystal, so a negative one favours the boundary. In the perfect crystal the guest has the lowest of 3 forms that r²SCAN relaxed, in holes that a learned potential proposed or in an atom's place. That cell is fixed, and has 144 sites and 66 k-points. Any of the host's atoms that are gained or lost count at the bulk's energy. The clean boundary has the same cutoffs and k-points.", "method_of_the_resistance": "Landauer transmission at zero bias between two semi-infinite perfect crystals, from plane-wave PAW DFT in our DFT code, in r²SCAN, PBEsol and LAK (the meta-GGA of Lebeda, Aschebrock and Kümmel), all on one structure. The junction's potential comes from a slab of 344 atoms, with about 15 Å or more of each crystal, k-points that span 38 Å or more, a Gaussian smearing of 0.1 eV and no search for lower electronic states. Each crystal's potential comes from a bulk run of its own. The plane waves fade out smoothly around 540 eV in r²SCAN, 510 eV in PBEsol and 570 eV in LAK. The conductance per area, G, is averaged over the electrons' energies at 300 K, with the atoms at rest, and is summed over 52 inequivalent k-points in r²SCAN, on a fixed mesh of 10×10. With G₁ and G₂ the perfect crystals' ballistic conductances, the specific resistance is 1/G − (1/G₁ + 1/G₂)/2, a formula that takes the arriving electrons' directions to be randomised. 1 fΩ m² is 10⁻¹⁵ Ω m². The junction is one boundary of the periodic cell, cut midway to the next on each side, and not relaxed again. The program's second, refined self-consistent run was left out.", "structure_found_by": "The clean boundary is the lowest that r²SCAN relaxed after a search on learned potentials. The learned potential PET-MAD relaxed one S atom in each of 152 of the boundary's holes, which gave 76 unlike sites that lie within 4 Å of its plane and beside a disturbed atom. This series takes that potential's three lowest, and others spread evenly over its ranks. This one was number 69 from the lowest, and r²SCAN relaxed it, with no annealing. The guests repeat with the cell.", "tests": "For three lone O and C atoms at such boundaries in Ru and Cu, finer meshes at the boundary changed the segregation energy by at most 0.025 eV (2.5%). A finer sum over k-points, with 15 Å of each crystal in place of 11, changed the added resistance by at most 3% of itself. Thicker grains weren't tested with a guest. Without one, grains about 1.7 times as thick changed the resistance by 7% in MoSi2, by 4% in Cu and by under 2% in seven other conductors. On 15 ordered grain boundaries in 11 conductors, 25 Å of each crystal in the slab changed the resistance by at most 0.5%. As a second code, SIESTA with TBtrans repeated 21 of our smaller general boundaries and faults in PBEsol, on the same structures and by the same formula. Of those, 9 had guests, and all were drawn at random. Our DFT code's whole resistance differed from SIESTA's by a median 0.9%, and by at most 19%.", "lab_check": "We found no usable measurement of what a known amount of an impurity adds to a boundary's resistance. On elemental metals' clean boundaries this method missed its lab check, as in earlier studies, since real polycrystals resisted up to several times as much. These energies haven't been compared with measurements.", "geometry": {"chosen": "At random, from the boundaries with unlike planes on the two sides that fit a small periodic cell, are turned by over 15° and lie over 10° from a symmetric one. It stands for a general boundary, but isn't a draw from a real film's.", "lower grain": {"plane": "(10 -6 -4 1)", "along_x": "[0 -1 1 -2]"}, "upper grain": {"plane": "(8 -6 -2 -9)", "along_x": "[-2 -5 7 0]"}, "disorientation_deg": 70, "that_smallest_equivalent_rotation's_axis_from_the_boundary's_normal_deg": 36, "largest_strain_of_either_grain_in_the_plane_percent": 0.14, "r²SCAN_lattice_constants_A": [2.704, 2.704, 4.262]}, "guests_per_nm2": 0.99, "segregation_energy_eV": {"r²SCAN": 0.04, "PBEsol": 0.22, "RPBE": 0.1}, "resistance": {"r²SCAN": {"specific_resistance_fOhm_m2": 0.892, "conductance_per_fOhm_m2": 0.6554, "perfect_crystal's_ballistic_conductance_per_fOhm_m2": {"lower grain": 1.48, "upper grain": 1.69}, "percent_of_channels_reflected": {"lower grain": 55.8, "upper grain": 61.1}, "percent_that_must_reflect_for_want_of_a_channel_at_the_same_wavevector_of_this_cell": {"lower grain": 0.0, "upper grain": 12.0}, "change_in_the_resistance_on_every_other_k_point_percent": 0.3}, "PBEsol": {"specific_resistance_fOhm_m2": 0.895, "conductance_per_fOhm_m2": 0.6527, "perfect_crystal's_ballistic_conductance_per_fOhm_m2": {"lower grain": 1.48, "upper grain": 1.68}, "percent_of_channels_reflected": {"lower grain": 55.8, "upper grain": 61.1}, "percent_that_must_reflect_for_want_of_a_channel_at_the_same_wavevector_of_this_cell": {"lower grain": 0.0, "upper grain": 13.0}, "change_in_the_resistance_on_every_other_k_point_percent": 0.1}, "LAK": {"specific_resistance_fOhm_m2": 0.899, "conductance_per_fOhm_m2": 0.6527, "perfect_crystal's_ballistic_conductance_per_fOhm_m2": {"lower grain": 1.48, "upper grain": 1.69}, "percent_of_channels_reflected": {"lower grain": 56.0, "upper grain": 61.3}, "percent_that_must_reflect_for_want_of_a_channel_at_the_same_wavevector_of_this_cell": {"lower grain": 0.0, "upper grain": 12.0}, "change_in_the_resistance_on_every_other_k_point_percent": 0.2}}, "its_range_across_methods_as_percent_of_their_mean": 0.8, "resistivity_that_one_such_boundary_across_a_line_every_10_nm_would_add_uOhm_cm": {"r²SCAN": 8.92, "PBEsol": 8.95, "LAK": 8.99}, "the_clean_boundary": {"r²SCAN_energy_J_m2": 2.21, "specific_resistance_fOhm_m2": {"r²SCAN": 0.76, "PBEsol": 0.763, "LAK": 0.765}}, "added_resistance": {"fOhm_m2": {"r²SCAN": 0.133, "PBEsol": 0.133, "LAK": 0.134}, "as_percent_of_the_clean": {"r²SCAN": 17.4, "PBEsol": 17.4, "LAK": 17.5}, "agreement": "Every method has the resistance rise.", "fOhm_m2_on_every_other_k_point": {"r²SCAN": 0.132, "PBEsol": 0.134, "LAK": 0.133}}, "the_boundary": {"about": "In r²SCAN, against the perfect crystal with as many atoms. An atom is disturbed if its dozen or so nearest neighbours lie, as a root mean square, over 0.26 Å from their places on either side. Those counts, the distances and the holes are of the host's atoms alone. A guest's neighbours reach to 1.25 times its shortest bond to another element, allowing for the atoms' sizes.", "guests": [{"height_over_the_boundary's_plane_A": -1.4, "neighbours_A": [["Ru", 2.16], ["Ru", 2.2], ["Ru", 2.23], ["Ru", 2.24], ["Ru", 2.46], ["Ru", 2.48]], "Voronoi_volume_A3": 11.7, "Bader_charge_e": -0.55}], "the_guest_in_the_bulk": {"sort": "in an atom's place", "neighbours_A": [["Ru", 2.35], ["Ru", 2.35], ["Ru", 2.52], ["Ru", 2.52], ["Ru", 2.55], ["Ru", 2.56], ["Ru", 2.81], ["Ru", 2.81]], "Voronoi_volume_A3": 13.7, "Bader_charge_e": -0.57}, "farthest_that_a_host_atom_moved_A": 1.21, "with_the_guests": {"repeat's_area_A2": 100.7, "excess_volume_A3_per_A2": 0.45, "disturbed_atoms_per_nm2": 46.7, "thickness_of_their_layer_A": 8.0, "change_in_pairs_within_3.24_A_per_nm2": {"Ru–Ru": -25.8}, "shortest_distances_A": {"Ru–Ru": {"here": 2.33, "in_the_bulk": 2.64}}, "roomiest_hole's_distance_to_its_atoms_A": {"here": 2.2, "in_the_bulk": 1.89}}, "clean": {"repeat's_area_A2": 100.7, "excess_volume_A3_per_A2": 0.29, "disturbed_atoms_per_nm2": 38.7, "thickness_of_their_layer_A": 6.9, "change_in_pairs_within_3.24_A_per_nm2": {"Ru–Ru": -16.9}, "shortest_distances_A": {"Ru–Ru": {"here": 2.39, "in_the_bulk": 2.64}}, "roomiest_hole's_distance_to_its_atoms_A": {"here": 2.11, "in_the_bulk": 1.89}}}, "structure": {"repeat_in_the_plane_A": [[9.7382, 0.0, 0.0], [4.1066, 10.3436, 0.0]], "lower_crystal": {"fills_the_heights_below_A": -0.134, "vectors_A": [[-9.7382, 0.0, 0.0], [-4.1066, -10.3436, 0.0], [-3.7427, -2.0334, 0.2681]], "atoms_A": [["Ru", 5.054, 1.687, -1.586], ["Ru", 3.558, 0.169, -0.022]]}, "atoms_between_A": [["Ru", 3.561, 0.176, -0.025], ["Ru", 10.284, 10.168, 0.025], ["Ru", 3.917, 8.468, 0.282], ["Ru", 6.54, 8.139, 0.328], ["Ru", 9.91, 6.449, 0.5], ["Ru", 2.791, 6.106, 0.58], ["Ru", 6.187, 4.407, 0.77], ["Ru", 8.811, 4.071, 0.781], ["Ru", 2.437, 2.388, 1.038], ["Ru", 5.051, 2.036, 1.095], ["Ru", 8.423, 0.318, 1.307], ["Ru", 1.311, 0.016, 1.34], ["Ru", 8.784, 8.681, 1.608], ["Ru", 11.389, 8.313, 1.687], ["Ru", 7.671, 6.313, 1.895], ["Ru", 5.032, 6.607, 1.905], ["Ru", 11.061, 4.594, 2.118], ["Ru", 3.951, 4.247, 2.171], ["Ru", 7.345, 2.483, 2.374], ["Ru", 9.936, 2.183, 2.409], ["Ru", 3.548, 0.52, 2.684], ["Ru", 6.146, 0.201, 2.709], ["Ru", 3.91, 8.852, 2.893], ["Ru", 6.524, 8.548, 2.928], ["Ru", 9.863, 6.832, 3.222], ["Ru", 2.706, 6.525, 3.257], ["Ru", 6.368, 4.636, 3.326], ["Ru", 8.859, 4.401, 3.424], ["Ru", 2.425, 2.632, 3.678], ["Ru", 5.102, 2.331, 3.738], ["Ru", 8.384, 0.672, 3.97], ["Ru", 1.313, 0.306, 4.035], ["Ru", 8.792, 9.049, 4.267], ["Ru", 11.36, 8.686, 4.371], ["Ru", 7.524, 6.729, 4.555], ["Ru", 4.692, 5.644, 4.596], ["Ru", 10.853, 5.092, 4.863], ["Ru", 7.312, 2.809, 5.022], ["Ru", 9.944, 2.537, 5.039], ["Ru", 5.039, 7.985, 5.042], ["S", 3.145, 4.199, 5.045], ["Ru", 3.604, 0.932, 5.467], ["Ru", 6.13, 0.519, 5.618], ["Ru", 8.61, 4.787, 5.971], ["Ru", 9.616, 7.266, 6.059], ["Ru", 12.187, 7.11, 6.173], ["Ru", 7.148, 8.771, 6.191], ["Ru", 5.104, 3.239, 6.222], ["Ru", 8.584, 0.597, 6.519], ["Ru", 6.26, 5.818, 6.62], ["Ru", 1.402, 0.515, 6.668], ["Ru", 2.388, 2.985, 6.765], ["Ru", 4.134, 8.861, 7.108], ["Ru", 3.729, 5.309, 7.157], ["Ru", 11.255, 9.023, 7.462], ["Ru", 9.587, 2.735, 7.491], ["Ru", 10.688, 5.175, 7.556], ["Ru", 6.969, 2.212, 7.787], ["Ru", 7.837, 7.258, 8.099], ["Ru", 8.855, 9.691, 8.232], ["Ru", 4.311, 1.924, 8.254], ["Ru", 8.09, 4.675, 8.312], ["Ru", 5.155, 6.876, 8.654], ["Ru", 5.523, 4.256, 8.685], ["Ru", 6.224, 9.272, 8.763], ["Ru", 1.724, 1.601, 8.931], ["Ru", 12.208, 6.568, 9.105], ["Ru", 2.845, 3.919, 9.183], ["Ru", 8.845, 1.203, 9.37], ["Ru", 3.592, 8.926, 9.525], ["Ru", 9.607, 6.188, 9.719], ["Ru", 10.013, 3.573, 9.819], ["Ru", 6.239, 0.822, 9.871], ["Ru", 10.705, 8.596, 9.934], ["Ru", 6.944, 5.835, 10.266], ["Ru", 7.345, 3.153, 10.266], ["Ru", 3.607, 0.43, 10.431], ["Ru", 8.093, 8.204, 10.484], ["Ru", 4.346, 5.468, 10.717], ["Ru", 4.728, 2.801, 10.771], ["Ru", 1.003, 0.094, 11.001], ["Ru", 5.469, 7.863, 11.067], ["Ru", 11.504, 5.097, 11.291], ["Ru", 2.134, 2.453, 11.375], ["Ru", 12.174, 10.066, 11.554], ["Ru", 12.579, 7.467, 11.586], ["Ru", 8.853, 4.728, 11.829], ["Ru", 9.225, 2.081, 11.87], ["Ru", 9.579, 9.706, 12.071], ["Ru", 9.975, 7.104, 12.131], ["Ru", 6.228, 4.34, 12.361], ["Ru", 6.593, 1.72, 12.391], ["Ru", 6.969, 9.349, 12.615], ["Ru", 7.352, 6.733, 12.673], ["Ru", 3.615, 3.982, 12.893], ["Ru", 3.988, 1.362, 12.928], ["Ru", 4.34, 8.982, 13.164], ["Ru", 4.727, 6.366, 13.189], ["Ru", 10.721, 3.612, 13.427], ["Ru", 1.359, 0.996, 13.474], ["Ru", 11.466, 8.606, 13.693], ["Ru", 11.844, 5.987, 13.739], ["Ru", 8.096, 3.237, 13.957], ["Ru", 8.476, 0.624, 14.008], ["Ru", 8.847, 8.242, 14.231], ["Ru", 9.222, 5.624, 14.274], ["Ru", 5.48, 2.875, 14.495], ["Ru", 5.856, 0.259, 14.542], ["Ru", 6.219, 7.871, 14.765], ["Ru", 6.598, 5.253, 14.804], ["Ru", 2.861, 2.511, 15.032], ["Ru", 7.341, 10.232, 15.076], ["Ru", 3.603, 7.494, 15.297], ["Ru", 3.98, 4.879, 15.343], ["Ru", 9.973, 2.141, 15.571], ["Ru", 4.718, 9.873, 15.62], ["Ru", 10.716, 7.129, 15.836], ["Ru", 11.095, 4.516, 15.877], ["Ru", 7.353, 1.774, 16.11], ["Ru", 11.837, 9.499, 16.156]], "upper_crystal": {"fills_the_heights_above_A": 16.26, "vectors_A": [[-9.7382, 0.0, 0.0], [-4.1066, -10.3436, 0.0], [0.7426, 4.988, 0.2679]], "atoms_A": [["Ru", 8.095, 6.762, 16.372], ["Ru", 8.473, 4.146, 16.416]]}}, "run_times": ["relaxations of the guest in the boundary's holes, on the learned potential PET-MAD (238 atoms): 1,394 s on 32 vCPUs (Intel Xeon).", "r²SCAN relaxation of the boundary with its guest, in our DFT code (238 atoms): 572 s on 32 vCPUs (Intel Xeon).", "r²SCAN single points of the grains' perfect crystals, in our DFT code, 2 runs (2 atoms): 10 to 12 s each on one H200.", "r²SCAN relaxation of the clean boundary, in our DFT code (236 atoms): 16 s on one H200.", "relaxations of the guest in the perfect crystal's holes, on the learned potential PET-MAD (145 atoms): 123 s on 32 vCPUs (AMD EPYC).", "r²SCAN relaxation of the guest in the perfect crystal, in our DFT code, 3 runs (144 to 145 atoms): 16 to 24 s each on one H200.", "r²SCAN single point of the perfect supercell, in our DFT code (144 atoms): 56 s on 16 vCPUs (AMD EPYC).", "r²SCAN single point of the guest in the perfect crystal, in our DFT code (144 atoms): 105 s on one H200.", "r²SCAN single point of the perfect supercell, in our DFT code (144 atoms): 72 s on one H200.", "PBEsol relaxation of the bulk, in our DFT code (2 atoms): 8 s on 16 vCPUs (AMD EPYC).", "PBEsol single point of the guest in the perfect crystal, in our DFT code (144 atoms): 54 s on one H200.", "PBEsol single point of the perfect supercell, in our DFT code (144 atoms): 40 s on one H200.", "RPBE relaxation of the bulk, in our DFT code (2 atoms): 9 s on 16 vCPUs (AMD EPYC).", "RPBE single point of the guest in the perfect crystal, in our DFT code (144 atoms): 59 s on one H200.", "RPBE single point of the perfect supercell, in our DFT code (144 atoms): 44 s on one H200.", "r²SCAN single point of the bicrystal with its guests, in our DFT code (238 atoms): 103 s on one H100.", "PBEsol single point of the bicrystal with its guests, in our DFT code (238 atoms): 47 s on one H100.", "PBEsol single points of the grains' perfect crystals, in our DFT code (2 atoms): 13 s on one H200.", "RPBE single point of the bicrystal with its guests, in our DFT code (238 atoms): 51 s on one H100.", "RPBE single points of the grains' perfect crystals, in our DFT code (2 atoms): 9 s on one H200.", "r²SCAN single point of the bicrystal, in our DFT code (236 atoms): 90 s on one H200.", "PBEsol single point of the bicrystal, in our DFT code (236 atoms): 50 s on one H200.", "RPBE single point of the bicrystal, in our DFT code (236 atoms): 46 s on one H200.", "r²SCAN transmission in our DFT code (344 atoms): 353 s on one H100.", "PBEsol transmission in our DFT code (344 atoms): 316 s on one H100.", "LAK transmission in our DFT code (344 atoms): 397 s on one H100.", "r²SCAN transmission in our DFT code (343 atoms): 297 s on one H200.", "PBEsol transmission in our DFT code (343 atoms): 279 s on one H200.", "LAK transmission in our DFT code (343 atoms): 324 s on one H200.", "r²SCAN relaxation of the boundary with its guests taken out again, in our DFT code (236 atoms): 456 s on 32 vCPUs (Intel Xeon)."]}